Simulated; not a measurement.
{"property": "core-level binding energies and their shifts (XPS)", "surface": "β-Si₃N₄(0001) with 6.0 NH₂ and 6.0 NH per nm²", "species": "Br2 (bromine), adsorbed whole. 1 of its Br is bonded to 1 N of the surface. It accepts 1 hydrogen bond.", "structure_from": "r²SCAN+rVV10 in our DFT code relaxed it, after a search with a learned potential. It's the lowest structure found in which the adsorbate stays whole, and its reactions, which may lead lower, weren't searched for. In that functional it lies at -0.90 eV from the clean slab and the free adsorbate.", "series": ["Core levels after adsorption of the halogens on β-Si₃N₄(0001) with 6.0 NH₂ and 6.0 NH per nm², changing the halogen", "Core levels after adsorption of Br2 on the metals, nitrides and oxides that meet in selective deposition, changing the surface"], "slab": "The slab was cut from the bulk crystal, with five atomic planes. Its lowest layers are held at the bulk's places, and their cut bonds are capped with H. Its top was annealed with the learned potential PET-MAD-S 1.6, and r²SCAN+rVV10 then chose among several forms. Here its cell has 45 Si, 69 N, 45 H and 2 Br in all, on 1.50 nm², which makes 0.67 of the added species per nm². The crystal's own narrow channels run straight through the slab, to its held back.", "definition": "A binding energy is the energy that takes one electron out of that atom's core shell, with the other electrons relaxed and the nuclei held, as in the main line of an X-ray photoelectron spectrum (XPS). It counts from the clean face's vacuum level, with the substrate's own lines held where they are on the clean face, as spectra are aligned in practice. A measured spectrum counts from the sample's Fermi level, and so lies several eV lower, so it's the distances between the lines here, the substrate's included, that compare with one. A shift is this line less the other, so that a positive one is a higher binding energy. Its initial-state part is the change in the depth of the shell's Kohn–Sham level without a hole, and its final-state part is the rest, which is negative where the hole is better screened. Satellites, multiplets and vibrations are left out.", "method": "Plane-wave PAW DFT in VASP 6.6.1, in r²SCAN, HSE06 and PBEsol, all on that one structure, with a cutoff of 450 eV, real-space projectors, Gaussian smearing of 0.05 eV, the Γ point, and the Coulomb kernel cut off across the vacuum. The PAW files are Si_GW, N_GW, H and Br_GW. Each energy is the difference of two self-consistent total energies, with and without the hole (ΔSCF). The hole is spherical and has no spin, and the rest of the core is frozen. The runs have no spin. The electron leaves the slab. Our own classical correction turns the thin slab, with a hole in every cell, into a thick solid with one hole. It treats the hole as a charge in a layered dielectric (after Komsa and Pasquarello, Phys. Rev. Lett. 110, 095505, 2013), whose permittivity is the slab's own answer to a field in r²SCAN. With a hole the bands' fillings are held, with few or no empty bands, so VASP's warnings of too few bands and of their order are expected. The energy is minimised until a step gains under 3 meV, or for at most 16 steps (twice, if those still gain over 30), in PBEsol from the ground state's orbitals, and then in each other functional from the last one's. That aims at the state which grows out of the ground state, though where the hole pulls an empty level down, electrons can drift into it. Charges are Bader's, from critic2, and count the hole's own. They're only a rough guide to a shift, since a hole makes its atom's basin swell, and the border between two atoms of one element moves easily. So a species' gain of Bader electrons overstates what the hole draws from the slab, most of all where its atom is bonded to the surface. A bond here is a distance within about 0.4 Å of the sum of two covalent radii.", "scale": "The calculation gives only differences, so each functional is made to match one measured line of each element, which no shift depends on: Br 3d5/2 at 77.36 eV in HBr gas (as given by Beach, 1985); N 1s at 405.52 eV in NH3 gas (as given by Jana and Herbert, 2023); Si 2p3/2 at 107.1 eV in SiH4 gas (our estimate from the 107.3 eV that Ozaki et al., 2016 give for Si 2p, which we take for the doublet's centre).", "known_errors": "Our lab check was on OH, water and small molecules on oxides, half of them on TiO₂. r²SCAN missed 14 measured shifts between two lines of one element in one sample by 0.30 eV on average, or 11% of their mean size (HSE06 by 0.31 eV and PBEsol by 0.29 eV), and by 1.1 at most, and had the right sign in 14 of the 14 of 0.2 eV or more. It missed 4 distances between lines of unlike elements by 0.34 eV on average, or 0.16% (HSE06 by 0.26 eV and PBEsol by 0.53 eV), and by 0.5 at most. That met our own marks. It had no case like this one, with such a species on this sort of substrate, so these values' errors may be larger. On the molecules by which we chose the PAW files, r²SCAN's shifts differed on average from those of all-electron PySCF, whose whole core relaxes, by 0.08 eV for Br (3%; 4 molecules; 0.01 eV in the final-state part alone), 0.04 eV for N (1%; 8 molecules; 0.02 eV in the final-state part alone) and 0.18 eV for Si (7%; 6 molecules; 0.11 eV in the final-state part alone). In tests on a few insulators and semiconductors, a line moved by 0.03 eV on average and 0.16 at most with the holes twice as far apart, at the same coverage (21 holes, in PBEsol); by 0.03 eV on average and 0.10 at most with a thicker slab (9 holes, in PBEsol); by 0.01 eV on average and 0.08 at most with a finer k-mesh (15 holes, in PBEsol); by 0.03 eV on average and 0.13 at most with a cutoff of 600 eV and exact projectors (9 holes, in r²SCAN). Between our thin slabs of one compound, the distance of the substrate's own lines from each other varies by up to about 0.4 eV (0.7 in SrTiO₃). No shift of a surface species from a free molecule was checked against measurements, and such a one also has the error of the face's vacuum level. The lines are for this coverage, and include the field of the species in the other cells. In three PBEsol tests outside metals, a quarter of the coverage moved a line by 0.14 to 0.37 eV, or 14 to 27% of the species' change to the vacuum level. A line also depends on its structure: bonds 0.02 Å shorter moved one molecule's Hf 4f by 0.22 eV.", "substrate": {"about": "Its own lines are of a hole on one atom near the clean slab's middle, which is only 4 Å under its outermost atoms, moved by their initial-state shifts to the mean of that element's atoms there.", "binding_energy_eV": {"Si 2p3/2": {"r²SCAN": 104.67, "HSE06": 104.68, "PBEsol": 104.55}, "N 1s": {"r²SCAN": 400.42, "HSE06": 400.44, "PBEsol": 400.55}}, "standard_deviation_of_those_atoms'_levels_in_r²SCAN_eV": {"Si": 0.05, "N": 0.1}, "electronic_permittivity_in_the_slab's_middle_in_r²SCAN": 4.1, "change_of_the_vacuum_level_from_the_clean_face's_in_r²SCAN_eV": 0.85}, "lines": [{"line": "Br 3d5/2", "atom": "Br1", "which_is": "Br in Br2, bonded to Br, and to N of the surface", "atoms_like_it_with_itself": 1, "bond_lengths_ang": {"Br": [2.48], "surface N": [2.31]}, "hydrogen_bonds": ["accepted from N, 2.52 Å from the H"], "height_over_the_clean_face's_outermost_heavy_atom_ang": 1.3, "rerun": "So r²SCAN and HSE06 were run again from r²SCAN's own ground state, which stops sooner, with less of that transfer, and those are the values here. Where a transfer is real, the first value may be the better one. PBEsol's correction for the images takes the new dipole too. At first r²SCAN gave 73.45 eV.", "doubt": "Its energy was slow to settle, probably as electrons drifted into a level that the hole pulls down. So every functional's value may include some or all of that transfer, and a measured line may be split, or lie higher. ", "binding_energy_eV": {"r²SCAN": 73.84, "HSE06": 73.99, "PBEsol": 73.76}, "shifts": [{"from": "free Br2's Br bonded to Br", "eV": {"r²SCAN": -3.64, "HSE06": -3.45, "PBEsol": -3.71}, "initial-state_part_in_r²SCAN_eV": -1.57, "final-state_part_in_r²SCAN_eV": -2.07}], "in_r²SCAN": {"bader_charge_without_and_with_the_hole_e": [0.03, 0.37], "species'_gain_of_bader_electrons_with_the_hole": 0.46, "correction_for_the_hole's_images_already_included_eV": 2.18}}, {"line": "Br 3d5/2", "atom": "Br2", "which_is": "Br in Br2, bonded to Br", "atoms_like_it_with_itself": 1, "bond_lengths_ang": {"Br": [2.48]}, "height_over_the_clean_face's_outermost_heavy_atom_ang": 2.7, "rerun": "So r²SCAN and HSE06 were run again from r²SCAN's own ground state, which stops sooner, with less of that transfer, and those are the values here. Where a transfer is real, the first value may be the better one. PBEsol's correction for the images takes the new dipole too. At first r²SCAN gave 72.47 eV.", "doubt": "Its energy was slow to settle, probably as electrons drifted into a level that the hole pulls down. So every functional's value may include some or all of that transfer, and a measured line may be split, or lie higher. ", "binding_energy_eV": {"r²SCAN": 72.71, "HSE06": 72.78, "PBEsol": 72.73}, "shifts": [{"from": "free Br2's Br bonded to Br", "eV": {"r²SCAN": -4.76, "HSE06": -4.67, "PBEsol": -4.74}, "initial-state_part_in_r²SCAN_eV": -2.67, "final-state_part_in_r²SCAN_eV": -2.09}], "in_r²SCAN": {"bader_charge_without_and_with_the_hole_e": [-0.33, 0.18], "species'_gain_of_bader_electrons_with_the_hole": 0.44, "correction_for_the_hole's_images_already_included_eV": 2.3}}, {"line": "N 1s", "atom": "N3", "which_is": "surface N bonded to 2 H and Si, and to Br of the species", "atoms_like_it_with_itself": 1, "bond_lengths_ang": {"H": [1.02, 1.02], "Si": [1.8], "species Br": [2.31]}, "hydrogen_bonds": ["donated to N, 2.08 Å from the H"], "height_over_the_clean_face's_outermost_heavy_atom_ang": 0.0, "binding_energy_eV": {"r²SCAN": 402.75, "HSE06": 402.71, "PBEsol": 402.79}, "shifts": [{"from": "the substrate's own line", "eV": {"r²SCAN": 2.33, "HSE06": 2.27, "PBEsol": 2.23}, "initial-state_part_in_r²SCAN_eV": 2.27, "final-state_part_in_r²SCAN_eV": 0.06}], "in_r²SCAN": {"bader_charge_without_and_with_the_hole_e": [-1.47, -1.38], "correction_for_the_hole's_images_already_included_eV": 2.18}}], "agreement_of_the_functionals": {"shifts_whose_sign_they_agree_on": 3, "shifts_whose_sign_they_disagree_on": 0, "their_mean_span": "0.15 eV, or 4% of the shifts' mean size"}, "clean_face's_top_atoms'_binding_energies_in_r²SCAN_eV": ["N bonded to 2 H and Si, 0.0 Å deep: 402.16", "N bonded to H and 2 Si, 1.5 Å deep: 400.95", "N bonded to 3 Si, 1.2 Å deep: 400.59", "N bonded to 3 Si, 2.9 Å deep: 400.64"], "structure": {"about": "In Å, with z along the outward normal. The atoms with lines are numbered, and the rest of the species and the slab's nearest atoms follow.", "cell_ang": [[13.158, 0.0, 0.0], [-6.579, 11.395, 0.0], [0.0, 0.0, 22.0]], "atoms": ["Br1 0.00 0.00 0.00", "Br2 1.81 -0.96 1.39", "N3 -1.80 0.70 -1.27", "H -2.33 1.12 -0.51", "H -2.15 -0.25 -1.43", "Si -2.06 1.66 -2.76", "H 0.83 1.26 -2.01", "N -3.75 1.86 -2.81", "H 3.45 0.23 -0.49", "H -0.65 -1.72 -2.12", "N -1.42 -1.65 -2.79", "N -1.40 3.21 -2.54", "N -1.64 0.78 -4.18", "H -4.09 2.55 -2.14", "H -4.88 0.78 -1.16", "H 2.59 1.54 -1.04", "H 1.69 -3.03 -1.10", "N 0.96 1.86 -2.82", "Si -0.92 -0.79 -4.18", "H 0.20 -3.43 -0.46", "N 3.17 0.77 -1.30", "H 2.45 -1.34 -2.09"]}, "run_times": ["the ground state of a slab in VASP, in PBEsol and then r²SCAN and then HSE06, with its answer to a field (161 atoms): 1,348 s on 16 vCPUs (AMD EPYC).", "a core hole of a slab in VASP, in PBEsol and then r²SCAN and then HSE06, 3 runs (161 atoms): 822 to 2,118 s each on 16 vCPUs (AMD EPYC, Intel Xeon).", "a core hole of a slab in VASP, in r²SCAN and then HSE06, 2 runs (161 atoms): 1,267 to 1,680 s each on 16 vCPUs (AMD EPYC, Intel Xeon)."]}